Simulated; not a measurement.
{"formula": "Mg10Si3O14(OH)4", "space_group": "Pnnm", "property": "relaxed structure and ground state", "method": {"name": "r²SCAN+rVV10", "program": "dft", "in_general": "The crystal is relaxed with density functional theory in a plane-wave PAW code, using r²SCAN+rVV10, with spin. That is r²SCAN, a meta-GGA functional, with the nonlocal rVV10 term for dispersion forces. DFT starts from a learned potential's guess (PET-MAD or PET-OMat) where that lies near the starting structure, and from the starting structure too where the guess goes far. A few collinear magnetic orders are tried wherever a moment survives, and the relaxation keeps the starting symmetry unless such an order lowers it. All this is at 0 K, for perfectly ordered crystals, without zero-point energy, spin–orbit coupling or a Hubbard U."}, "values": {"volume_Å3_per_atom": 8.81, "density_g_per_cm3": 3.33, "formation_energy_eV_per_atom": -2.755, "cohesive_energy_eV_per_atom": 5.42, "band_gap_eV": 6.1, "least_direct_gap_eV": 6.1, "magnetic_order": "none"}, "structure": {"cell": {"a": 5.085, "b": 13.944, "c": 8.7}, "sites": [["Mg", "4e", 0, 0, 0.3417], ["Mg", "4f", 0, 0.5, 0.3215], ["Mg", "4g", 0.3321, 0.1737, 0], ["Mg", "8h", 0.1577, 0.8235, 0.1759], ["H", "8h", 0.0782, 0.191, 0.3976], ["Si", "2a", 0, 0, 0], ["Si", "4g", 0.0145, 0.3763, 0], ["O", "4g", 0.0075, 0.2583, 0], ["O", "4g", 0.2937, 0.5857, 0], ["O", "4g", 0.3047, 0.921, 0], ["O", "8h", 0.0182, 0.2474, 0.3413], ["O", "8h", 0.145, 0.0734, 0.1455], ["O", "8h", 0.1683, 0.4136, 0.1568]], "relaxed_in": "r²SCAN+rVV10", "starting_structure": "a published one from the Crystallography Open Database, whose coordinates are uncertain", "before_relaxation": {"space_group": "Pnn2", "cell": {"a": 5.109, "b": 14.024, "c": 8.733}, "sites": [["Mg", "2a", 0, 0, 0], ["Mg", "2a", 0, 0, 0.317], ["Mg", "2b", 0, 0.5, 0.3339], ["Mg", "2b", 0, 0.5, 0.9755], ["Mg", "4c", 0.1539, 0.176, 0.8383], ["Mg", "4c", 0.1642, 0.1775, 0.4873], ["Mg", "4c", 0.1721, 0.3269, 0.1572], ["H", "4c", 0.1, 0.8, 0.0625], ["H", "4c", 0.18, 0.73, 0.2125], ["Si", "2a", 0, 0, 0.6548], ["Si", "4c", 0.0141, 0.6234, 0.6574], ["O", "4c", 0.0048, 0.7402, 0.6555], ["O", "4c", 0.012, 0.7552, 0.0005], ["O", "4c", 0.022, 0.7505, 0.3174], ["O", "4c", 0.144, 0.924, 0.5094], ["O", "4c", 0.147, 0.9298, 0.8006], ["O", "4c", 0.153, 0.5855, 0.5026], ["O", "4c", 0.185, 0.5889, 0.8146], ["O", "4c", 0.1931, 0.5783, 0.1575], ["O", "4c", 0.2088, 0.9153, 0.1689]]}}, "measured": ["Measured at an unlisted temperature: a = 5.089 Å, b = 13.968 Å and c = 8.696 Å (Pacalo and Parise, American Mineralogist 77, 681, 1992; COD 9001445). That crystal was made under high pressure. The relaxed volume is 0.2% smaller. In the measured cell, the relaxed fractional coordinates put every atom but H within 0.02 Å of its measured place, and every H within 0.11 Å. A measured place of H is often rough, above all where it was found with X-rays, which hardly see H and put it too near the atom that it is bonded to.", "The calculation began from the structure of COD 9007379 (Koch-Müller et al., Physics and Chemistry of Minerals, 2005)."], "notes_on_the_results": {"notes": ["Relaxed Mg₁₀Si₃O₁₄(OH)₄: space group Pnnm, 70 atoms in the primitive cell, 8.81 Å³ per atom, 3.33 g/cm³", "The crystal began in space group Pnn2 with 70 atoms in the primitive cell, and ended within 0.03 Å of this higher symmetry.", "Neighbours: Mg1, Mg2 and Mg3 have 6 O at 2.00 to 2.27 Å [MgO₆ octahedron, uneven bonds, angles 73 to 100°]. Mg4 has 6 O at 1.96 to 2.18 Å [MgO₆ octahedron, uneven bonds, angles 75 to 100°]. H has 1 O at 0.98 Å, and faces 1 O at 1.84 Å (O–H···O 177°). Si1 has 6 O (4 at 1.79 and 2 at 1.90 Å) [SiO₆ octahedron]. Si2 has 4 O (1 at 1.64, 1 at 1.65 and 2 at 1.66 Å) [SiO₄ tetrahedron]. O1 and O6 have 1 Si at 1.64 to 1.66 Å and 3 Mg at 2.03 to 2.12 Å. O2 has 1 Si at 1.65 Å and 2 Mg at 2.10 Å. O3 has 1 Si at 1.90 Å and 5 Mg (2 at 2.15, 2 at 2.18 and 1 at 2.27 Å). O4 has 1 H at 0.98 Å and 3 Mg (1 at 1.96, 1 at 1.97 and 1 at 2.00 Å). O5 has 1 Si at 1.79 Å and 4 Mg (1 at 2.09, 1 at 2.11 and 2 at 2.12 Å). The shortest Mg–Mg distance is 2.75 Å, Mg–Si 2.95 Å and Si–Si 3.45 Å.", "DFT ends in this structure both from the starting structure and from a learned potential's guess.", "Formation energy: −2.755 eV per atom, from hcp Mg (space group P6_3/mmc), H₂ molecules, Si (space group Fd-3m) and O₂ molecules.", "Magnetism: no moments survive from a start with parallel spins.", "Band gap (r²SCAN+rVV10): 6.10 eV, direct, at Γ."]}, "run_times": {"this_calculation": ["The learned potential PET-MAD, first guess at the structure, which DFT may not use (70 atoms): 20 s on 4 vCPUs (AMD EPYC).", "r²SCAN+rVV10 single point, 3 runs (70 atoms): from 20 s to 29 s (both of those: 16 k-points, spin-polarised) on 16 vCPUs, summing to 73 s.", "r²SCAN+rVV10 relaxation, 2 runs (70 atoms): 40 s (16 k-points, 7 steps) and 46 s (12 k-points, 10 steps) on 16 vCPUs (AMD EPYC).", "r²SCAN+rVV10 single point with band energies, 2 runs (70 atoms, 16 k-points): 10 s (bands at 5 k-points) and 31 s (bands at 46 k-points) on 16 vCPUs (AMD EPYC).", "Together these used 55 vCPU-minutes."]}}